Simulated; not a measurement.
{"formula": "YTaO4", "space_group": "C2/c", "property": "band gap", "method": {"name": "HSE06, without phonons or spin–orbit coupling, but for the values that name the coupling", "program": "dft", "known_error": "In our tests on 35 oxides of early transition metals to which it gave over 4 eV, HSE06's gap was always wider than the measured one, mostly an edge of absorption, by 1.0 eV on average."}, "notes": ["The change that spin–orbit coupling makes to the gap is from HSE06 made self-consistent with it.", "Coordinates of k are in the reciprocal axes of the conventional cell."], "values": {"band_gap_eV": 5.75, "gap_type": "indirect", "valence_top_at": "Γ", "conduction_bottom_at": "zone-boundary point k = (0, 1, 0)", "least_direct_gap_eV": 5.91, "least_direct_gap_at": "zone-boundary point k = (0, 1, 0)", "band_gap_with_spin_orbit_eV": 5.75, "least_direct_gap_with_spin_orbit_eV": 5.91}, "measured": ["The measured optical gap is 5 eV, at an unstated temperature, from Tauc plots of transmittance, on a single crystal, taken here to be of the form with space group C2/c (Zhou et al., 2024).", "A measured optical gap includes the effect of vibrations, which usually narrow it, by as much as 1 eV in the widest gaps. The exciton's binding lowers it too, and only some calculations include that. It can lie above a calculated one where the gap is indirect or forbidden, or where it is read from a Tauc plot, which depends on the kind of transition that is assumed.", "Measured: band gap 5.0 eV (transmittance).", "Measured: optical gap 5.0 eV (single crystal, absorption edge from Tauc plots of polarized transmittance)."], "structure": {"cell": {"a": 6.991, "b": 10.968, "c": 5.06, "beta": 130.66}, "sites": [["Y", "4e", 0, 0.1315, 0.25], ["Ta", "4e", 0, 0.6019, 0.25], ["O", "8f", 0.1575, 0.2903, 0.6608], ["O", "8f", 0.2426, 0.4685, 0.2117]], "relaxed_in": "r²SCAN", "starting_structure": "a calculated one from the Materials Project"}, "ground_state": {"method": "r²SCAN", "program": "dft", "energy_above_hull_meV_per_atom": 0, "band_gap_eV": 4.66, "band_gap_with_spin_orbit_eV": 4.65, "magnetic_order": "none"}, "run_times": {"this_property": ["HSE06 single point with band energies, 2 runs (12 atoms): 22 s (36 k-points, bands at 2 k-points) and 28 s (45 k-points, bands at 5 k-points) on 16 vCPUs (AMD EPYC).", "HSE06+SOC single point with band energies (12 atoms, 36 k-points, bands at 2 k-points): 1.8 min on 16 vCPUs (AMD EPYC).", "Together these used 41 vCPU-minutes."]}}